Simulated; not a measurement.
{"material": "amorphous AlDyO₃ on GaN", "family": "amorphous insulators on GaN and silicon carbide", "design": {"channel": "GaN", "host": "Al", "guest": "Dy", "share": 0.5, "nitrogen": 0}, "what": "one periodic stack of amorphous AlDyO₃ and GaN(0001), with two interfaces", "formula": "Al23Dy23Ga120H18N120O78", "method": "Quenched from the melt with the learned potential PET-MAD, and partly relaxed in r²SCAN (our DFT code) with the channel's inner planes held. The barriers use this stack's line-up, HSE06 edges for the channel, and dielectric-dependent PBE0 edges for the vibrating glass. The channel is two mirrored halves, whose backs are capped with hydrogen and face each other across a gap.", "check_against_measurements": {"summary": "Barriers for holes were compared with 18 photoemission values from three groups, mostly of simple oxides on GaN. A change of insulator within one group's values was 0.63 eV off, against 1.03 eV for predicting no change, but among the metal oxides alone it was hardly better than predicting no change. Barriers for electrons failed the same check (1.6 eV off, no better than no change), and oxynitrides, the interface's own dipole and the other properties are unchecked.", "properties": {"barrier for holes": {"bar": "missed, with an error in a change of 0.63 eV, where 0.5 was allowed and predicting no change gives 1.03", "least_change_taken_as_resolved": "0.65 eV"}}, "failed": {"barrier for electrons": "an error in a change of 1.63 eV, against a bar of 0.50 and 1.60 for predicting no change"}}, "known_limit": "Against 12 measured cases on GaN and SiC, ten of this method's conduction edges were within about 0.8 eV, as often high as low. MgO's was about 3 eV too low, and that of an oxide of Al and Ti 1.5 eV too high. So a change in the barrier for electrons between insulators was no better than predicting none. Where our DFT code holds a lanthanide's 4f shell in the core, it uses pslibrary's PAW files with an added f projector. That projector was set by agreement with VASP, so a repeat in VASP isn't wholly independent.", "caveats": ["The learned potential treated Dy as Y. DFT has Dy with its 4f shell in the core, so the edges leave out any 4f levels.", "By our own rule, a cell is partly crystallised if its cations' strongest Bragg peak is over half a perfect crystal's. Glassy ones have 0.15 to 0.4 of it, and some lie between.", "The hybrid's gaps of these glasses can miss those of real films by about 2 eV either way. Silica's is 9.9 eV against a measured 8.9 (Afanas'ev and Stesmans, 2000), and MgO's barriers on GaN are 2.3 eV for holes and 0.1 for electrons, against a measured 1.2 and 2.8 (Supardan and colleagues, 2019)."], "against_photoemission": "This very pair wasn't compared. In the check's Al₂O₃ on GaN, the insulator's conduction edge over the channel's valence edge is 0.13 eV above the median of 3 series of measurements (whose values span 0.8 eV), and the barrier for holes is within 0.1 eV of the median of 2 series of measurements (whose values span 0.8 eV). In the check's Al₀.₆₄Ti₀.₃₆O₁.₆₈ on GaN, the insulator's conduction edge over the channel's valence edge is 1.55 eV above one group's measured value, and the barrier for holes is 0.66 eV above one group's measured value. This design may miss by another amount.", "quench_ps": 13.8, "partly_crystallised": false, "strongest_bragg_peak_of_the_cations": 0.173, "barriers_ev": {"electrons": 2.345, "holes": 0.804}, "r2scan_gap_at_one_k_point_ev": 2.0, "largest_force_left_ev_angstrom": 0.047, "structure_from_learned_potential": {"lattice_angstrom": [[9.567, 5.524, 0.0], [-9.567, 5.524, 0.0], [0.0, 0.0, 45.717]], "sites_fractional": [["Ga", 0.9999, 0.5028, 0.6145], ["Ga", 0.1778, 0.8319, 0.6143], ["Ga", 0.0005, 0.0017, 0.6163], ["Ga", 0.1745, 0.3337, 0.6149], ["Ga", 0.3331, 0.6612, 0.6125], ["Ga", 0.333, 0.1643, 0.6057], ["Ga", 0.5049, 0.5015, 0.6103], ["Ga", 0.668, 0.8309, 0.6149], ["Ga", 0.5042, 0.9974, 0.6145], ["Ga", 0.6672, 0.3354, 0.6139], ["Ga", 0.8329, 0.6643, 0.6133], ["Ga", 0.8375, 0.171, 0.616], ["N", 0.1675, 0.6632, 0.5992], ["N", 0.3396, 0.0005, 0.5991], ["N", 0.1652, 0.1635, 0.5995], ["N", 0.3361, 0.4974, 0.5982], ["N", 0.501, 0.8304, 0.5998], ["N", 0.5003, 0.3313, 0.5984], ["N", 0.6709, 0.6684, 0.5985], ["N", 0.8348, 0.0028, 0.6013], ["N", 0.6703, 0.1686, 0.6009], ["N", 0.8329, 0.4989, 0.5991], ["N", 0.0053, 0.8347, 0.6019], ["N", 0.0057, 0.3352, 0.6016], ["Ga", 0.1664, 0.6656, 0.5568], ["Ga", 0.3342, 0.998, 0.556], ["Ga", 0.1641, 0.1662, 0.5562], ["Ga", 0.333, 0.4996, 0.5563], ["Ga", 0.5005, 0.8327, 0.5572], ["Ga", 0.5019, 0.3345, 0.5555], ["Ga", 0.668, 0.6681, 0.5564], ["Ga", 0.8333, 0.0006, 0.558], ["Ga", 0.6677, 0.1669, 0.5577], ["Ga", 0.8336, 0.5001, 0.5568], ["Ga", 0.0009, 0.8339, 0.5581], ["Ga", 0.0005, 0.3336, 0.558], ["N", 0.0, 0.5, 0.5429], ["N", 0.1667, 0.8333, 0.5429], ["N", 0.0, 0.0, 0.5429], ["N", 0.1667, 0.3333, 0.5429], ["N", 0.3333, 0.6667, 0.5429], ["N", 0.3333, 0.1667, 0.5429], ["N", 0.5, 0.5, 0.5429], ["N", 0.6667, 0.8333, 0.5429], ["N", 0.5, 0.0, 0.5429], ["N", 0.6667, 0.3333, 0.5429], ["N", 0.8333, 0.6667, 0.5429], ["N", 0.8333, 0.1667, 0.5429], ["Ga", 0.0, 0.5, 0.5001], ["Ga", 0.1667, 0.8333, 0.5001], ["Ga", 0.0, 0.0, 0.5001], ["Ga", 0.1667, 0.3333, 0.5001], ["Ga", 0.3333, 0.6667, 0.5001], ["Ga", 0.3333, 0.1667, 0.5001], ["Ga", 0.5, 0.5, 0.5001], ["Ga", 0.6667, 0.8333, 0.5001], ["Ga", 0.5, 0.0, 0.5001], ["Ga", 0.6667, 0.3333, 0.5001], ["Ga", 0.8333, 0.6667, 0.5001], ["Ga", 0.8333, 0.1667, 0.5001], ["N", 0.1667, 0.6667, 0.4861], ["N", 0.3333, 1.0, 0.4861], ["N", 0.1667, 0.1667, 0.4861], ["N", 0.3333, 0.5, 0.4861], ["N", 0.5, 0.8333, 0.4861], ["N", 0.5, 0.3333, 0.4861], ["N", 0.6667, 0.6667, 0.4861], ["N", 0.8333, 1.0, 0.4861], ["N", 0.6667, 0.1667, 0.4861], ["N", 0.8333, 0.5, 0.4861], ["N", 0.0, 0.8333, 0.4861], ["N", 1.0, 0.3333, 0.4861], ["Ga", 0.1667, 0.6667, 0.4433], ["Ga", 0.3333, 1.0, 0.4433], ["Ga", 0.1667, 0.1667, 0.4433], ["Ga", 0.3333, 0.5, 0.4433], ["Ga", 0.5, 0.8333, 0.4433], ["Ga", 0.5, 0.3333, 0.4433], ["Ga", 0.6667, 0.6667, 0.4433], ["Ga", 0.8333, 1.0, 0.4433], ["Ga", 0.6667, 0.1667, 0.4433], ["Ga", 0.8333, 0.5, 0.4433], ["Ga", 0.0, 0.8333, 0.4433], ["Ga", 1.0, 0.3333, 0.4433], ["N", 0.0, 0.5, 0.4293], ["N", 0.1667, 0.8333, 0.4293], ["N", 0.0, 0.0, 0.4293], ["N", 0.1667, 0.3333, 0.4293], ["N", 0.3333, 0.6667, 0.4293], ["N", 0.3333, 0.1667, 0.4293], ["N", 0.5, 0.5, 0.4293], ["N", 0.6667, 0.8333, 0.4293], ["N", 0.5, 0.0, 0.4293], ["N", 0.6667, 0.3333, 0.4293], ["N", 0.8333, 0.6667, 0.4293], ["N", 0.8333, 0.1667, 0.4293], ["Ga", 0.0, 0.5, 0.3865], ["Ga", 0.1667, 0.8333, 0.3865], ["Ga", 0.0, 0.0, 0.3865], ["Ga", 0.1667, 0.3333, 0.3865], ["Ga", 0.3333, 0.6667, 0.3865], ["Ga", 0.3333, 0.1667, 0.3865], ["Ga", 0.5, 0.5, 0.3865], ["Ga", 0.6667, 0.8333, 0.3865], ["Ga", 0.5, 0.0, 0.3865], ["Ga", 0.6667, 0.3333, 0.3865], ["Ga", 0.8333, 0.6667, 0.3865], ["Ga", 0.8333, 0.1667, 0.3865], ["N", 0.1667, 0.6667, 0.3725], ["N", 0.3333, 1.0, 0.3725], ["N", 0.1667, 0.1667, 0.3725], ["N", 0.3333, 0.5, 0.3725], ["N", 0.5, 0.8333, 0.3725], ["N", 0.5, 0.3333, 0.3725], ["N", 0.6667, 0.6667, 0.3725], ["N", 0.8333, 1.0, 0.3725], ["N", 0.6667, 0.1667, 0.3725], ["N", 0.8333, 0.5, 0.3725], ["N", 0.0, 0.8333, 0.3725], ["N", 1.0, 0.3333, 0.3725], ["H", 0.3333, 1.0, 0.3502], ["H", 0.1667, 0.1667, 0.3502], ["H", 0.3333, 0.5, 0.3502], ["H", 0.5, 0.8333, 0.3502], ["H", 0.6667, 0.6667, 0.3502], ["H", 0.6667, 0.1667, 0.3502], ["H", 0.8333, 0.5, 0.3502], ["H", 0.0, 0.8333, 0.3502], ["H", 1.0, 0.3333, 0.3502], ["Ga", 0.0028, 0.5024, 0.9976], ["Ga", 0.1727, 0.8429, 0.9965], ["Ga", 0.004, 0.0055, 0.0004], ["Ga", 0.167, 0.3355, 0.0007], ["Ga", 0.3321, 0.6713, 0.0035], ["Ga", 0.3317, 0.1729, 0.0001], ["Ga", 0.5006, 0.5027, 0.0077], ["Ga", 0.6608, 0.8329, 0.9996], ["Ga", 0.5021, 0.0039, 0.0028], ["Ga", 0.6683, 0.3394, 0.9971], ["Ga", 0.8406, 0.6714, 0.9939], ["Ga", 0.8299, 0.1703, 0.0031], ["N", 0.164, 0.6716, 0.0134], ["N", 0.3344, 0.0068, 0.0141], ["N", 0.1675, 0.1719, 0.0151], ["N", 0.3338, 0.5033, 0.0154], ["N", 0.5002, 0.8349, 0.0159], ["N", 0.5023, 0.3366, 0.0141], ["N", 0.6716, 0.6697, 0.0119], ["N", 0.8305, 0.9983, 0.0136], ["N", 0.6638, 0.1744, 0.0153], ["N", 0.8369, 0.5053, 0.0115], ["N", 0.0012, 0.8356, 0.012], ["N", 0.002, 0.3375, 0.0143], ["Ga", 0.1646, 0.6675, 0.0563], ["Ga", 0.3323, 1.0, 0.0566], ["Ga", 0.1668, 0.167, 0.0572], ["Ga", 0.3318, 0.4999, 0.0583], ["Ga", 0.5007, 0.8339, 0.0579], ["Ga", 0.5008, 0.3313, 0.0574], ["Ga", 0.6706, 0.6694, 0.0567], ["Ga", 0.8335, 0.9997, 0.0566], ["Ga", 0.666, 0.1683, 0.0573], ["Ga", 0.834, 0.501, 0.0551], ["Ga", 0.0003, 0.8329, 0.0553], ["Ga", 0.0006, 0.3348, 0.0569], ["N", 0.0, 0.5, 0.0708], ["N", 0.1667, 0.8333, 0.0708], ["N", 0.0, 0.0, 0.0708], ["N", 0.1667, 0.3333, 0.0708], ["N", 0.3333, 0.6667, 0.0708], ["N", 0.3333, 0.1667, 0.0708], ["N", 0.5, 0.5, 0.0708], ["N", 0.6667, 0.8333, 0.0708], ["N", 0.5, 0.0, 0.0708], ["N", 0.6667, 0.3333, 0.0708], ["N", 0.8333, 0.6667, 0.0708], ["N", 0.8333, 0.1667, 0.0708], ["Ga", 0.0, 0.5, 0.1136], ["Ga", 0.1667, 0.8333, 0.1136], ["Ga", 0.0, 0.0, 0.1136], ["Ga", 0.1667, 0.3333, 0.1136], ["Ga", 0.3333, 0.6667, 0.1136], ["Ga", 0.3333, 0.1667, 0.1136], ["Ga", 0.5, 0.5, 0.1136], ["Ga", 0.6667, 0.8333, 0.1136], ["Ga", 0.5, 0.0, 0.1136], ["Ga", 0.6667, 0.3333, 0.1136], ["Ga", 0.8333, 0.6667, 0.1136], ["Ga", 0.8333, 0.1667, 0.1136], ["N", 0.1667, 0.6667, 0.1276], ["N", 0.3333, 1.0, 0.1276], ["N", 0.1667, 0.1667, 0.1276], ["N", 0.3333, 0.5, 0.1276], ["N", 0.5, 0.8333, 0.1276], ["N", 0.5, 0.3333, 0.1276], ["N", 0.6667, 0.6667, 0.1276], ["N", 0.8333, 1.0, 0.1276], ["N", 0.6667, 0.1667, 0.1276], ["N", 0.8333, 0.5, 0.1276], ["N", 0.0, 0.8333, 0.1276], ["N", 1.0, 0.3333, 0.1276], ["Ga", 0.1667, 0.6667, 0.1704], ["Ga", 0.3333, 1.0, 0.1704], ["Ga", 0.1667, 0.1667, 0.1704], ["Ga", 0.3333, 0.5, 0.1704], ["Ga", 0.5, 0.8333, 0.1704], ["Ga", 0.5, 0.3333, 0.1704], ["Ga", 0.6667, 0.6667, 0.1704], ["Ga", 0.8333, 1.0, 0.1704], ["Ga", 0.6667, 0.1667, 0.1704], ["Ga", 0.8333, 0.5, 0.1704], ["Ga", 0.0, 0.8333, 0.1704], ["Ga", 1.0, 0.3333, 0.1704], ["N", 0.0, 0.5, 0.1844], ["N", 0.1667, 0.8333, 0.1844], ["N", 0.0, 0.0, 0.1844], ["N", 0.1667, 0.3333, 0.1844], ["N", 0.3333, 0.6667, 0.1844], ["N", 0.3333, 0.1667, 0.1844], ["N", 0.5, 0.5, 0.1844], ["N", 0.6667, 0.8333, 0.1844], ["N", 0.5, 0.0, 0.1844], ["N", 0.6667, 0.3333, 0.1844], ["N", 0.8333, 0.6667, 0.1844], ["N", 0.8333, 0.1667, 0.1844], ["Ga", 0.0, 0.5, 0.2272], ["Ga", 0.1667, 0.8333, 0.2272], ["Ga", 0.0, 0.0, 0.2272], ["Ga", 0.1667, 0.3333, 0.2272], ["Ga", 0.3333, 0.6667, 0.2272], ["Ga", 0.3333, 0.1667, 0.2272], ["Ga", 0.5, 0.5, 0.2272], ["Ga", 0.6667, 0.8333, 0.2272], ["Ga", 0.5, 0.0, 0.2272], ["Ga", 0.6667, 0.3333, 0.2272], ["Ga", 0.8333, 0.6667, 0.2272], ["Ga", 0.8333, 0.1667, 0.2272], ["N", 0.1667, 0.6667, 0.2412], ["N", 0.3333, 1.0, 0.2412], ["N", 0.1667, 0.1667, 0.2412], ["N", 0.3333, 0.5, 0.2412], ["N", 0.5, 0.8333, 0.2412], ["N", 0.5, 0.3333, 0.2412], ["N", 0.6667, 0.6667, 0.2412], ["N", 0.8333, 1.0, 0.2412], ["N", 0.6667, 0.1667, 0.2412], ["N", 0.8333, 0.5, 0.2412], ["N", 0.0, 0.8333, 0.2412], ["N", 1.0, 0.3333, 0.2412], ["H", 0.3333, 1.0, 0.2636], ["H", 0.1667, 0.1667, 0.2636], ["H", 0.3333, 0.5, 0.2636], ["H", 0.5, 0.8333, 0.2636], ["H", 0.6667, 0.6667, 0.2636], ["H", 0.6667, 0.1667, 0.2636], ["H", 0.8333, 0.5, 0.2636], ["H", 0.0, 0.8333, 0.2636], ["H", 1.0, 0.3333, 0.2636], ["Dy", 0.591, 0.2608, 0.8666], ["Dy", 0.8249, 0.0112, 0.94], ["O", 0.5108, 0.6546, 0.6943], ["O", 0.0151, 0.5596, 0.8153], ["Al", 0.8143, 0.2343, 0.8144], ["Dy", 0.8291, 0.9926, 0.6862], ["O", 0.8114, 0.8004, 0.7005], ["O", 0.8242, 0.3697, 0.6982], ["O", 0.5288, 0.023, 0.8561], ["O", 0.9674, 0.4976, 0.6543], ["O", 0.9628, 0.2958, 0.7514], ["Al", 0.955, 0.847, 0.8535], ["O", 0.6678, 0.5106, 0.6958], ["Al", 0.6166, 0.77, 0.7715], ["Al", 0.5589, 0.984, 0.8908], ["O", 0.5351, 0.8697, 0.7609], ["O", 0.9516, 0.6603, 0.706], ["O", 0.1933, 0.2481, 0.88], ["Dy", 0.3839, 0.4758, 0.8785], ["O", 0.5706, 0.7536, 0.8099], ["Dy", 0.2699, 0.7529, 0.7606], ["O", 0.9001, 0.7147, 0.8807], ["O", 0.1274, 0.698, 0.8922], ["O", 0.4895, 0.3651, 0.898], ["O", 0.8234, 0.5719, 0.7753], ["Al", 0.5193, 0.3736, 0.6785], ["O", 0.9556, 0.2199, 0.9141], ["Dy", 0.3963, 0.0709, 0.9365], ["Al", 0.9547, 0.3601, 0.6763], ["Al", 0.7001, 0.4346, 0.799], ["Al", 0.0963, 0.4594, 0.8197], ["O", 0.8465, 0.1935, 0.658], ["O", 0.6144, 0.1834, 0.7388], ["O", 0.8476, 0.6782, 0.9533], ["O", 0.6798, 0.8158, 0.6544], ["O", 0.8009, 0.1645, 0.9644], ["O", 0.1969, 0.3684, 0.9608], ["Al", 0.3637, 0.499, 0.6673], ["Dy", 0.5339, 0.9494, 0.8128], ["Al", 0.2446, 0.1225, 0.8706], ["O", 0.3333, 0.7631, 0.8061], ["O", 0.0166, 0.0399, 0.9609], ["O", 0.5341, 0.3528, 0.7832], ["Al", 0.5624, 0.0031, 0.7375], ["Dy", 0.037, 0.8139, 0.9217], ["Al", 0.4108, 0.5446, 0.7259], ["O", 0.7994, 0.8568, 0.7677], ["O", 0.9723, 0.0625, 0.726], ["O", 0.9915, 0.2775, 0.8143], ["O", 0.9157, 0.7364, 0.8236], ["Dy", 0.0374, 0.8319, 0.6734], ["O", 0.7512, 0.0693, 0.7992], ["O", 0.5178, 0.9891, 0.654], ["O", 0.7009, 0.4655, 0.8364], ["Dy", 0.4258, 0.8015, 0.6841], ["Dy", 0.8522, 0.4088, 0.7469], ["O", 0.0758, 0.5597, 0.7528], ["O", 0.5094, 0.5969, 0.7584], ["Al", 0.4703, 0.8209, 0.9473], ["O", 0.6275, 0.8247, 0.9588], ["O", 0.2286, 0.0451, 0.9058], ["O", 0.333, 0.6301, 0.6522], ["O", 0.3795, 0.1747, 0.8451], ["Dy", 0.9363, 0.8226, 0.7384], ["Dy", 0.1667, 0.1951, 0.9313], ["O", 0.9107, 0.919, 0.9091], ["Al", 0.1271, 0.4449, 0.7357], ["Dy", 0.6287, 0.1702, 0.6825], ["Dy", 0.1709, 0.2156, 0.7049], ["Al", 0.8301, 0.527, 0.6809], ["O", 0.6707, 0.3592, 0.9569], ["O", 0.0949, 0.4554, 0.8588], ["O", 0.0074, 0.0123, 0.6567], ["O", 0.3847, 0.4025, 0.6981], ["O", 0.4888, 0.9734, 0.9633], ["O", 0.083, 0.3673, 0.6989], ["Dy", 0.8224, 0.3138, 0.9323], ["Dy", 0.9431, 0.551, 0.863], ["O", 0.1062, 0.8234, 0.7762], ["Dy", 0.946, 0.114, 0.7738], ["O", 0.6458, 0.3436, 0.6538], ["O", 0.3305, 0.6677, 0.9627], ["O", 0.4333, 0.1884, 0.6882], ["O", 0.8244, 0.6553, 0.6539], ["Al", 0.2785, 0.6855, 0.8899], ["O", 0.2101, 0.8337, 0.6532], ["O", 0.0259, 0.4896, 0.9567], ["O", 0.7867, 0.4331, 0.8977], ["O", 0.7482, 0.3111, 0.7911], ["O", 0.1937, 0.8747, 0.957], ["O", 0.6246, 0.6564, 0.8872], ["O", 0.3761, 0.676, 0.8603], ["O", 0.5147, 0.5003, 0.6509], ["Al", 0.7545, 0.8382, 0.8883], ["O", 0.4163, 0.8402, 0.9109], ["O", 0.2992, 0.6232, 0.7235], ["O", 0.3335, 0.1973, 0.9604], ["O", 0.4366, 0.051, 0.7874], ["O", 0.4444, 0.5057, 0.8322], ["O", 0.2505, 0.5043, 0.8017], ["Al", 0.3287, 0.0598, 0.7156], ["O", 0.1602, 0.1592, 0.7911], ["Dy", 0.6809, 0.5204, 0.9206], ["Al", 0.9789, 0.6747, 0.7958], ["Al", 0.499, 0.1988, 0.7646], ["Dy", 0.3427, 0.3783, 0.7859], ["O", 0.1505, 0.9791, 0.7085], ["Al", 0.3879, 0.6444, 0.8223], ["Dy", 0.6738, 0.6547, 0.837], ["O", 0.3477, 0.1657, 0.7455], ["O", 0.8138, 0.8792, 0.8521], ["O", 0.1172, 0.9878, 0.8486], ["O", 0.7995, 0.2677, 0.8516], ["O", 0.2485, 0.3841, 0.7433], ["O", 0.2208, 0.3374, 0.6534], ["Al", 0.6743, 0.671, 0.6778], ["Al", 0.1921, 0.5135, 0.9459], ["O", 0.5916, 0.1406, 0.9088], ["Dy", 0.2366, 0.0289, 0.806], ["Dy", 0.9853, 0.2347, 0.8674], ["O", 0.3852, 0.9346, 0.7219], ["O", 0.2631, 0.54, 0.9108], ["O", 0.6419, 0.991, 0.7053], ["O", 0.6901, 0.9474, 0.8992]]}, "structure_after_r2scan": {"lattice_angstrom": [[9.567, 5.524, 0.0], [-9.567, 5.524, 0.0], [0.0, 0.0, 45.717]], "sites_fractional": [["Ga", 0.9974, 0.5011, 0.6149], ["Ga", 0.1761, 0.8302, 0.6146], ["Ga", 0.9993, 0.002, 0.6167], ["Ga", 0.1737, 0.3328, 0.6149], ["Ga", 0.3315, 0.6596, 0.6127], ["Ga", 0.3328, 0.1643, 0.6064], ["Ga", 0.5042, 0.5004, 0.6104], ["Ga", 0.6661, 0.8288, 0.6149], ["Ga", 0.5027, 0.9959, 0.6152], ["Ga", 0.6635, 0.3317, 0.6142], ["Ga", 0.8316, 0.6625, 0.6136], ["Ga", 0.8347, 0.1692, 0.6163], ["N", 0.1655, 0.6614, 0.5994], ["N", 0.3383, 0.9997, 0.5995], ["N", 0.1643, 0.1626, 0.5994], ["N", 0.3355, 0.4965, 0.5981], ["N", 0.4996, 0.8291, 0.5999], ["N", 0.4993, 0.331, 0.5981], ["N", 0.6703, 0.6671, 0.5984], ["N", 0.8333, 0.0018, 0.6015], ["N", 0.6684, 0.1664, 0.6008], ["N", 0.8304, 0.4963, 0.5994], ["N", 0.0039, 0.8342, 0.6021], ["N", 0.004, 0.3339, 0.6019], ["Ga", 0.1661, 0.6654, 0.557], ["Ga", 0.3342, 0.998, 0.5564], ["Ga", 0.1642, 0.1661, 0.5565], ["Ga", 0.333, 0.4996, 0.5564], ["Ga", 0.5003, 0.8326, 0.5574], ["Ga", 0.5016, 0.3344, 0.5556], ["Ga", 0.668, 0.6679, 0.5565], ["Ga", 0.8331, 0.0006, 0.5582], ["Ga", 0.6673, 0.1666, 0.5579], ["Ga", 0.8332, 0.4998, 0.5571], ["Ga", 0.0006, 0.8339, 0.5584], ["Ga", 0.0002, 0.3335, 0.5582], ["N", 0.0, 0.5, 0.5429], ["N", 0.1667, 0.8333, 0.5429], ["N", 0.0, 0.0, 0.5429], ["N", 0.1667, 0.3333, 0.5429], ["N", 0.3333, 0.6667, 0.5429], ["N", 0.3333, 0.1667, 0.5429], ["N", 0.5, 0.5, 0.5429], ["N", 0.6667, 0.8333, 0.5429], ["N", 0.5, 0.0, 0.5429], ["N", 0.6667, 0.3333, 0.5429], ["N", 0.8333, 0.6667, 0.5429], ["N", 0.8333, 0.1667, 0.5429], ["Ga", 0.0, 0.5, 0.5001], ["Ga", 0.1667, 0.8333, 0.5001], ["Ga", 0.0, 0.0, 0.5001], ["Ga", 0.1667, 0.3333, 0.5001], ["Ga", 0.3333, 0.6667, 0.5001], ["Ga", 0.3333, 0.1667, 0.5001], ["Ga", 0.5, 0.5, 0.5001], ["Ga", 0.6667, 0.8333, 0.5001], ["Ga", 0.5, 0.0, 0.5001], ["Ga", 0.6667, 0.3333, 0.5001], ["Ga", 0.8333, 0.6667, 0.5001], ["Ga", 0.8333, 0.1667, 0.5001], ["N", 0.1667, 0.6667, 0.4861], ["N", 0.3333, 1.0, 0.4861], ["N", 0.1667, 0.1667, 0.4861], ["N", 0.3333, 0.5, 0.4861], ["N", 0.5, 0.8333, 0.4861], ["N", 0.5, 0.3333, 0.4861], ["N", 0.6667, 0.6667, 0.4861], ["N", 0.8333, 1.0, 0.4861], ["N", 0.6667, 0.1667, 0.4861], ["N", 0.8333, 0.5, 0.4861], ["N", 0.0, 0.8333, 0.4861], ["N", 1.0, 0.3333, 0.4861], ["Ga", 0.1667, 0.6667, 0.4433], ["Ga", 0.3333, 1.0, 0.4433], ["Ga", 0.1667, 0.1667, 0.4433], ["Ga", 0.3333, 0.5, 0.4433], ["Ga", 0.5, 0.8333, 0.4433], ["Ga", 0.5, 0.3333, 0.4433], ["Ga", 0.6667, 0.6667, 0.4433], ["Ga", 0.8333, 1.0, 0.4433], ["Ga", 0.6667, 0.1667, 0.4433], ["Ga", 0.8333, 0.5, 0.4433], ["Ga", 0.0, 0.8333, 0.4433], ["Ga", 1.0, 0.3333, 0.4433], ["N", 0.0, 0.5, 0.4293], ["N", 0.1667, 0.8333, 0.4293], ["N", 0.0, 0.0, 0.4293], ["N", 0.1667, 0.3333, 0.4293], ["N", 0.3333, 0.6667, 0.4293], ["N", 0.3333, 0.1667, 0.4293], ["N", 0.5, 0.5, 0.4293], ["N", 0.6667, 0.8333, 0.4293], ["N", 0.5, 0.0, 0.4293], ["N", 0.6667, 0.3333, 0.4293], ["N", 0.8333, 0.6667, 0.4293], ["N", 0.8333, 0.1667, 0.4293], ["Ga", 0.0, 0.5, 0.3865], ["Ga", 0.1667, 0.8333, 0.3865], ["Ga", 0.0, 0.0, 0.3865], ["Ga", 0.1667, 0.3333, 0.3865], ["Ga", 0.3333, 0.6667, 0.3865], ["Ga", 0.3333, 0.1667, 0.3865], ["Ga", 0.5, 0.5, 0.3865], ["Ga", 0.6667, 0.8333, 0.3865], ["Ga", 0.5, 0.0, 0.3865], ["Ga", 0.6667, 0.3333, 0.3865], ["Ga", 0.8333, 0.6667, 0.3865], ["Ga", 0.8333, 0.1667, 0.3865], ["N", 0.1667, 0.6667, 0.3725], ["N", 0.3333, 1.0, 0.3725], ["N", 0.1667, 0.1667, 0.3725], ["N", 0.3333, 0.5, 0.3725], ["N", 0.5, 0.8333, 0.3725], ["N", 0.5, 0.3333, 0.3725], ["N", 0.6667, 0.6667, 0.3725], ["N", 0.8333, 1.0, 0.3725], ["N", 0.6667, 0.1667, 0.3725], ["N", 0.8333, 0.5, 0.3725], ["N", 0.0, 0.8333, 0.3725], ["N", 1.0, 0.3333, 0.3725], ["H", 0.3333, 1.0, 0.3502], ["H", 0.1667, 0.1667, 0.3502], ["H", 0.3333, 0.5, 0.3502], ["H", 0.5, 0.8333, 0.3502], ["H", 0.6667, 0.6667, 0.3502], ["H", 0.6667, 0.1667, 0.3502], ["H", 0.8333, 0.5, 0.3502], ["H", 0.0, 0.8333, 0.3502], ["H", 1.0, 0.3333, 0.3502], ["Ga", 0.0007, 0.4997, 0.9975], ["Ga", 0.1707, 0.8407, 0.9964], ["Ga", 0.0013, 0.0025, 0.9999], ["Ga", 0.1649, 0.3325, 0.0007], ["Ga", 0.3299, 0.6682, 0.0033], ["Ga", 0.33, 0.1709, 0.9999], ["Ga", 0.4993, 0.501, 0.0071], ["Ga", 0.6587, 0.8309, 0.9994], ["Ga", 0.5002, 0.0014, 0.0023], ["Ga", 0.6671, 0.3376, 0.9966], ["Ga", 0.8395, 0.6688, 0.9936], ["Ga", 0.8278, 0.167, 0.0025], ["N", 0.1625, 0.6693, 0.0133], ["N", 0.3328, 0.005, 0.014], ["N", 0.1652, 0.1689, 0.015], ["N", 0.3322, 0.5008, 0.0153], ["N", 0.498, 0.8324, 0.0158], ["N", 0.5011, 0.3351, 0.014], ["N", 0.6705, 0.6682, 0.0119], ["N", 0.8287, 0.9959, 0.0137], ["N", 0.6623, 0.172, 0.015], ["N", 0.8356, 0.5032, 0.0116], ["N", 0.9998, 0.8336, 0.0121], ["N", 0.9996, 0.3346, 0.0142], ["Ga", 0.1643, 0.6673, 0.0561], ["Ga", 0.3322, 0.9999, 0.0563], ["Ga", 0.1663, 0.1666, 0.057], ["Ga", 0.3318, 0.4997, 0.0581], ["Ga", 0.5004, 0.8337, 0.0577], ["Ga", 0.5007, 0.3312, 0.057], ["Ga", 0.6705, 0.6692, 0.0564], ["Ga", 0.8332, 0.9994, 0.0564], ["Ga", 0.6657, 0.168, 0.057], ["Ga", 0.8339, 0.5008, 0.0549], ["Ga", 0.0001, 0.8326, 0.0551], ["Ga", 0.0, 0.3344, 0.0566], ["N", 0.0, 0.5, 0.0708], ["N", 0.1667, 0.8333, 0.0708], ["N", 0.0, 0.0, 0.0708], ["N", 0.1667, 0.3333, 0.0708], ["N", 0.3333, 0.6667, 0.0708], ["N", 0.3333, 0.1667, 0.0708], ["N", 0.5, 0.5, 0.0708], ["N", 0.6667, 0.8333, 0.0708], ["N", 0.5, 0.0, 0.0708], ["N", 0.6667, 0.3333, 0.0708], ["N", 0.8333, 0.6667, 0.0708], ["N", 0.8333, 0.1667, 0.0708], ["Ga", 0.0, 0.5, 0.1136], ["Ga", 0.1667, 0.8333, 0.1136], ["Ga", 0.0, 0.0, 0.1136], ["Ga", 0.1667, 0.3333, 0.1136], ["Ga", 0.3333, 0.6667, 0.1136], ["Ga", 0.3333, 0.1667, 0.1136], ["Ga", 0.5, 0.5, 0.1136], ["Ga", 0.6667, 0.8333, 0.1136], ["Ga", 0.5, 0.0, 0.1136], ["Ga", 0.6667, 0.3333, 0.1136], ["Ga", 0.8333, 0.6667, 0.1136], ["Ga", 0.8333, 0.1667, 0.1136], ["N", 0.1667, 0.6667, 0.1276], ["N", 0.3333, 1.0, 0.1276], ["N", 0.1667, 0.1667, 0.1276], ["N", 0.3333, 0.5, 0.1276], ["N", 0.5, 0.8333, 0.1276], ["N", 0.5, 0.3333, 0.1276], ["N", 0.6667, 0.6667, 0.1276], ["N", 0.8333, 1.0, 0.1276], ["N", 0.6667, 0.1667, 0.1276], ["N", 0.8333, 0.5, 0.1276], ["N", 0.0, 0.8333, 0.1276], ["N", 1.0, 0.3333, 0.1276], ["Ga", 0.1667, 0.6667, 0.1704], ["Ga", 0.3333, 1.0, 0.1704], ["Ga", 0.1667, 0.1667, 0.1704], ["Ga", 0.3333, 0.5, 0.1704], ["Ga", 0.5, 0.8333, 0.1704], ["Ga", 0.5, 0.3333, 0.1704], ["Ga", 0.6667, 0.6667, 0.1704], ["Ga", 0.8333, 1.0, 0.1704], ["Ga", 0.6667, 0.1667, 0.1704], ["Ga", 0.8333, 0.5, 0.1704], ["Ga", 0.0, 0.8333, 0.1704], ["Ga", 1.0, 0.3333, 0.1704], ["N", 0.0, 0.5, 0.1844], ["N", 0.1667, 0.8333, 0.1844], ["N", 0.0, 0.0, 0.1844], ["N", 0.1667, 0.3333, 0.1844], ["N", 0.3333, 0.6667, 0.1844], ["N", 0.3333, 0.1667, 0.1844], ["N", 0.5, 0.5, 0.1844], ["N", 0.6667, 0.8333, 0.1844], ["N", 0.5, 0.0, 0.1844], ["N", 0.6667, 0.3333, 0.1844], ["N", 0.8333, 0.6667, 0.1844], ["N", 0.8333, 0.1667, 0.1844], ["Ga", 0.0, 0.5, 0.2272], ["Ga", 0.1667, 0.8333, 0.2272], ["Ga", 0.0, 0.0, 0.2272], ["Ga", 0.1667, 0.3333, 0.2272], ["Ga", 0.3333, 0.6667, 0.2272], ["Ga", 0.3333, 0.1667, 0.2272], ["Ga", 0.5, 0.5, 0.2272], ["Ga", 0.6667, 0.8333, 0.2272], ["Ga", 0.5, 0.0, 0.2272], ["Ga", 0.6667, 0.3333, 0.2272], ["Ga", 0.8333, 0.6667, 0.2272], ["Ga", 0.8333, 0.1667, 0.2272], ["N", 0.1667, 0.6667, 0.2412], ["N", 0.3333, 1.0, 0.2412], ["N", 0.1667, 0.1667, 0.2412], ["N", 0.3333, 0.5, 0.2412], ["N", 0.5, 0.8333, 0.2412], ["N", 0.5, 0.3333, 0.2412], ["N", 0.6667, 0.6667, 0.2412], ["N", 0.8333, 1.0, 0.2412], ["N", 0.6667, 0.1667, 0.2412], ["N", 0.8333, 0.5, 0.2412], ["N", 0.0, 0.8333, 0.2412], ["N", 1.0, 0.3333, 0.2412], ["H", 0.3333, 1.0, 0.2636], ["H", 0.1667, 0.1667, 0.2636], ["H", 0.3333, 0.5, 0.2636], ["H", 0.5, 0.8333, 0.2636], ["H", 0.6667, 0.6667, 0.2636], ["H", 0.6667, 0.1667, 0.2636], ["H", 0.8333, 0.5, 0.2636], ["H", 0.0, 0.8333, 0.2636], ["H", 1.0, 0.3333, 0.2636], ["Dy", 0.5823, 0.2452, 0.8665], ["Dy", 0.8185, 0.0019, 0.9386], ["O", 0.5029, 0.6465, 0.6939], ["O", 0.0021, 0.5335, 0.8136], ["Al", 0.7977, 0.2093, 0.8145], ["Dy", 0.8187, 0.9847, 0.6866], ["O", 0.8052, 0.7941, 0.7002], ["O", 0.817, 0.3669, 0.6988], ["O", 0.5097, 0.0037, 0.8565], ["O", 0.96, 0.4925, 0.6547], ["O", 0.9545, 0.2822, 0.7516], ["Al", 0.947, 0.8268, 0.8548], ["O", 0.6657, 0.506, 0.6951], ["Al", 0.6071, 0.7528, 0.771], ["Al", 0.5508, 0.9717, 0.8906], ["O", 0.5215, 0.8483, 0.7604], ["O", 0.9546, 0.666, 0.7062], ["O", 0.1843, 0.2343, 0.8802], ["Dy", 0.3765, 0.4598, 0.8786], ["O", 0.5609, 0.7318, 0.8093], ["Dy", 0.261, 0.739, 0.7604], ["O", 0.8837, 0.6932, 0.8828], ["O", 0.1227, 0.6892, 0.8912], ["O", 0.4901, 0.3562, 0.8979], ["O", 0.8141, 0.5548, 0.7765], ["Al", 0.5156, 0.3661, 0.679], ["O", 0.9503, 0.2096, 0.9145], ["Dy", 0.3929, 0.0687, 0.9363], ["Al", 0.9438, 0.3538, 0.6765], ["Al", 0.6939, 0.419, 0.8003], ["Al", 0.0837, 0.4351, 0.8191], ["O", 0.837, 0.188, 0.6582], ["O", 0.6078, 0.1674, 0.7399], ["O", 0.8463, 0.6731, 0.9531], ["O", 0.677, 0.8101, 0.6541], ["O", 0.7923, 0.1517, 0.9641], ["O", 0.1905, 0.3606, 0.9609], ["Al", 0.3648, 0.4974, 0.6673], ["Dy", 0.5204, 0.9227, 0.8143], ["Al", 0.2338, 0.1073, 0.8705], ["O", 0.3211, 0.7356, 0.8051], ["O", 0.0083, 0.0302, 0.9603], ["O", 0.5276, 0.3387, 0.7851], ["Al", 0.5524, 0.9864, 0.7382], ["Dy", 0.0356, 0.8074, 0.9213], ["Al", 0.4023, 0.5323, 0.7256], ["O", 0.7904, 0.8437, 0.767], ["O", 0.964, 0.0521, 0.7251], ["O", 0.9751, 0.2535, 0.8141], ["O", 0.9178, 0.7113, 0.8264], ["Dy", 0.0357, 0.8345, 0.6736], ["O", 0.7348, 0.0469, 0.7982], ["O", 0.511, 0.9821, 0.6545], ["O", 0.6952, 0.4495, 0.8375], ["Dy", 0.4141, 0.7933, 0.6848], ["Dy", 0.8431, 0.3926, 0.7483], ["O", 0.0659, 0.546, 0.7519], ["O", 0.5019, 0.5795, 0.7577], ["Al", 0.463, 0.8128, 0.9472], ["O", 0.6215, 0.8194, 0.9588], ["O", 0.2215, 0.0349, 0.9063], ["O", 0.3288, 0.6249, 0.652], ["O", 0.3692, 0.1624, 0.8453], ["Dy", 0.9364, 0.8248, 0.738], ["Dy", 0.1593, 0.1879, 0.9309], ["O", 0.9063, 0.9102, 0.9074], ["Al", 0.1179, 0.4309, 0.7354], ["Dy", 0.6193, 0.161, 0.6841], ["Dy", 0.1596, 0.2075, 0.7013], ["Al", 0.8333, 0.5306, 0.6825], ["O", 0.669, 0.3523, 0.9567], ["O", 0.0804, 0.435, 0.8584], ["O", 0.0067, 0.0164, 0.6572], ["O", 0.38, 0.394, 0.6976], ["O", 0.479, 0.9644, 0.9632], ["O", 0.0713, 0.3558, 0.6983], ["Dy", 0.8173, 0.305, 0.9321], ["Dy", 0.9374, 0.5394, 0.8618], ["O", 0.0985, 0.8085, 0.7766], ["Dy", 0.9354, 0.0982, 0.7738], ["O", 0.623, 0.3214, 0.6532], ["O", 0.3248, 0.6589, 0.9627], ["O", 0.4309, 0.1844, 0.6917], ["O", 0.824, 0.6526, 0.654], ["Al", 0.2727, 0.6735, 0.8892], ["O", 0.2044, 0.8281, 0.6535], ["O", 0.0204, 0.4819, 0.9568], ["O", 0.7829, 0.4169, 0.8963], ["O", 0.7305, 0.2877, 0.7913], ["O", 0.19, 0.8707, 0.9571], ["O", 0.6156, 0.6456, 0.8864], ["O", 0.3663, 0.6588, 0.8595], ["O", 0.5157, 0.4996, 0.6509], ["Al", 0.7472, 0.8271, 0.8871], ["O", 0.4115, 0.8263, 0.9107], ["O", 0.2895, 0.6087, 0.7232], ["O", 0.3279, 0.1929, 0.9603], ["O", 0.4309, 0.0306, 0.7898], ["O", 0.4362, 0.4877, 0.8328], ["O", 0.2383, 0.4746, 0.802], ["Al", 0.3248, 0.0559, 0.7188], ["O", 0.1455, 0.1384, 0.791], ["Dy", 0.6883, 0.5208, 0.9171], ["Al", 0.973, 0.6573, 0.7958], ["Al", 0.5018, 0.1833, 0.7684], ["Dy", 0.3313, 0.3525, 0.784], ["O", 0.1498, 0.9818, 0.7088], ["Al", 0.3767, 0.6184, 0.8217], ["Dy", 0.6632, 0.6358, 0.8368], ["O", 0.3442, 0.1476, 0.7509], ["O", 0.8067, 0.8587, 0.8509], ["O", 0.1087, 0.9681, 0.8494], ["O", 0.7824, 0.2388, 0.8516], ["O", 0.2385, 0.3676, 0.7419], ["O", 0.2229, 0.3341, 0.6531], ["Al", 0.669, 0.6646, 0.6774], ["Al", 0.1861, 0.505, 0.9456], ["O", 0.5861, 0.1281, 0.9089], ["Dy", 0.228, 0.0126, 0.8061], ["Dy", 0.972, 0.2168, 0.8674], ["O", 0.3754, 0.9238, 0.7228], ["O", 0.2549, 0.5279, 0.9105], ["O", 0.6297, 0.9768, 0.7054], ["O", 0.687, 0.94, 0.8973]]}, "definitions": "The barrier for holes is the channel's valence edge less the insulator's, and that for electrons is the insulator's conduction edge less the channel's. By our own rule, the glass's valence edge passes over one filled level for every 20 anions, which in oxides usually puts it 0.2 to 0.7 eV under the highest, and with nitrogen can put it further. Its conduction edge passes over up to as many empty levels that are spread over fewer than ten atoms.", "run_times": ["r²SCAN and HSE06 on the channel's crystal in our DFT code (4 atoms): 11 s on 16 vCPUs (Intel Xeon).", "melt, quench and vibrations of the glass with PET-MAD, 6 runs (110 atoms): 908 to 1,233 s each on 4 vCPUs (Intel Xeon).", "r²SCAN relaxation of the glass in our DFT code, 6 runs (110 atoms): 151 to 735 s each on 16 vCPUs (AMD EPYC, Intel Xeon).", "levels of the glass in our DFT code, once with HSE06 and twice with dielectric-dependent PBE0, 6 runs (110 atoms): 207 to 403 s each on 16 vCPUs (AMD EPYC, Intel Xeon).", "melt and quench of the insulator on the channel with PET-MAD, 10 runs (292 atoms): 682 to 1,848 s each on 16 vCPUs (AMD EPYC, Intel Xeon).", "r²SCAN relaxation of the stack in our DFT code, 10 runs (382 atoms): 296 to 833 s each on 16 vCPUs (AMD EPYC, Intel Xeon)."]}